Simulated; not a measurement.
{"formula": "KNaV2O6", "space_group": "C2/c", "property": "electronic permittivity and Born charges", "method": {"name": "HSE06 perturbation theory, with the ions held, on the structure from r²SCAN", "program": "dft", "known_error": "In our tests of HSE06 on 19 crystals without moments, the electronic permittivity was typically 2% from the measured one, and at worst 35% too low."}, "notes": ["The indices and the reflectance, at normal incidence, hold well below the gap and above the vibrations, and the polarisability is by Clausius and Mossotti's relation. A single permittivity is a mean over directions, and the single index and the reflectance follow from the mean electronic permittivity. The principal indices are listed lowest first, and the birefringence is their spread.", "Tensors have x along a and y in the plane of a and b, and a Born tensor is that of the atom at its site's listed position, with a row for each direction of the field. An element's sites are numbered in the structure's order.", "The structure's stability wasn't tested in HSE06.", "The remaining notes are on the crystal's structure and ground state.", "In a chromate or an alkali metal's vanadate, the gap in r²SCAN can be too wide, as four were by 15 to 23% in our tests."], "values": {"electronic_permittivity": 2.97, "refractive_index": 1.72, "principal_refractive_indices": [1.659, 1.709, 1.798], "birefringence": 0.139, "reflectance_below_the_gap": 0.07, "electronic_polarisability_Å3_per_formula_unit": 14.0, "electronic_permittivity_tensor": [[2.76, 0, -0.08], [0, 2.92, 0], [-0.08, 0, 3.22]], "born_charges_e": [{"site": "K", "mean": 1.21, "tensor": [[1.37, 0, 0.08], [0, 1.15, 0], [0.06, 0, 1.12]]}, {"site": "Na", "mean": 1.29, "tensor": [[1.46, 0, 0.21], [0, 1.32, 0], [0.19, 0, 1.1]]}, {"site": "V", "mean": 3.76, "tensor": [[3.0, -0.37, -0.38], [0.43, 3.51, 0.05], [-0.34, 0.13, 4.77]]}, {"site": "O1", "mean": -1.4, "tensor": [[-2.38, 0, -0.38], [-0.24, -0.83, -0.16], [-0.43, -0.03, -0.98]]}, {"site": "O2", "mean": -2.19, "tensor": [[-1.1, -0.43, 0.8], [-0.38, -1.6, 1.41], [0.8, 1.84, -3.86]]}, {"site": "O3", "mean": -1.43, "tensor": [[-0.94, 0.74, -0.19], [0.53, -2.31, 0.32], [-0.14, 0.29, -1.04]]}]}, "structure": {"cell": {"a": 10.572, "b": 10.009, "c": 5.797, "beta": 104.45}, "sites": [["K", "4e", 0, 0.1962, 0.25], ["Na", "4e", 0, 0.5945, 0.25], ["V", "8f", 0.214, 0.0857, 0.7788], ["O", "8f", 0.1254, 0.4137, 0.1497], ["O", "8f", 0.153, 0.0148, 0.0161], ["O", "8f", 0.1562, 0.2367, 0.7154]], "relaxed_in": "r²SCAN", "starting_structure": "a measured one from the Crystallography Open Database"}, "ground_state": {"method": "r²SCAN", "program": "dft", "energy_above_hull_meV_per_atom": 0, "magnetic_order": "none"}, "run_times": {"this_property": ["HSE06 single point (20 atoms, 12 k-points): 11 s on 16 vCPUs (AMD EPYC).", "HSE06 DFPT permittivity and Born charges with their ground state (20 atoms, 12 k-points, further k-points of its own for the field's response): 52 s on 16 vCPUs (AMD EPYC).", "Together these used 17 vCPU-minutes."]}}